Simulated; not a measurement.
{"formula": "Hf2PdGe2", "space_group": "C2/m", "property": "orbital make-up of the electronic states", "method": {"name": "r²SCAN, with Löwdin's projections of the states", "program": "our DFT code", "known_error": "In our tests on 61 crystals, our DFT code and VASP agreed within 0.05 eV on a centre and 1 point on a share nine times in ten, but another choice of orbitals often changes a share by 10 to 60% of itself, and typically moves a centre by 0.1 eV, or by 0.3 for an early metal's d and 0.7 for a metal's p."}, "notes": ["Our DFT code projects the states on free atoms' orbitals, made orthogonal by Löwdin's method, and our own script averages over energy, so counts and shares are approximate.", "A shell's centre is the mean energy of the middle 80% of its filled states, over all its element's atoms, and its marks are the means around their 10% and 90% points. Its count includes its share of the bonds, so a formally empty shell has one too.", "Energies are from the Fermi level, and states are counted down to −12 eV, or −17 for Hf 5d, Ge 4s and Ge 4p. A shell may have gaps between its marks, so its centre is a mean and needn't be a level. Weight in a distant band can pull a mark far out, and the centre too.", "Densities of states are of both spins, and are converged to about 5%, except beside narrow peaks and in dips. Those at the Fermi level are averaged over about 0.1 eV, so beside a steep edge they take in its tail.", "The rest of the states lies in shells that aren't named, such as most elements' outer s, or in no orbital, as between the atoms. Most metals' empty p shells aren't projected on, so their neighbours' counts and shares take in part of that weight.", "These states are calculated without spin–orbit coupling, which would split Hf 5d."], "values": {"filled_shells": {"Hf 5d": {"electrons_per_atom": 3.1, "centre_eV": -2.55, "lower_mark_eV": -7.2, "upper_mark_eV": -0.5}, "Pd 4d": {"electrons_per_atom": 9.2, "centre_eV": -4.23, "lower_mark_eV": -5.8, "upper_mark_eV": -2.2}, "Ge 4s": {"electrons_per_atom": 1.3, "centre_eV": -9.79, "lower_mark_eV": -11.7, "upper_mark_eV": -5.0}, "Ge 4p": {"electrons_per_atom": 3.0, "centre_eV": -3.93, "lower_mark_eV": -7.1, "upper_mark_eV": -1.4}}, "states_at_the_fermi_level_per_eV_per_atom": 0.44, "mean_states_per_eV_per_atom_in_ranges_from_the_fermi_level": {"−1.5 to 0 eV": 0.47, "−0.3 to 0 eV": 0.36, "0 to 0.3 eV": 0.46, "0 to 1.5 eV": 0.38}, "shares_at_the_fermi_level_percent": {"Hf 5d": 70, "Ge 4p": 14, "Pd 4d": 9, "Ge 4s": 1, "the rest": 6}, "states_at_the_fermi_level_per_eV_per_atom_of_its_element": {"Hf 5d": 0.77, "Pd 4d": 0.21, "Ge 4s": 0.01, "Ge 4p": 0.15}}, "structure": {"cell": {"a": 10.329, "b": 3.987, "c": 9.585, "beta": 117.64}, "sites": [["Hf", "4i", 0.0109, 0, 0.1835], ["Hf", "4i", 0.1907, 0, 0.6008], ["Pd", "4i", 0.2878, 0, 0.1459], ["Ge", "4i", 0.366, 0, 0.9289], ["Ge", "4i", 0.4676, 0, 0.6124]], "relaxed_in": "r²SCAN", "starting_structure": "a calculated one from the Alexandria database"}, "ground_state": {"method": "r²SCAN", "program": "our DFT code", "energy_above_hull_meV_per_atom": 69, "magnetic_order": "none"}, "notes_on_the_results": {"notes": ["Within 1.5 eV of the Fermi level the density of states, per eV and atom and averaged over about 0.1 eV, is highest (0.68) at −0.95 eV. Within 1.5 eV of the Fermi level it is lowest (0.23) at +0.95 eV."]}, "run_times": {"this_property": ["Our DFT code, r²SCAN single point with density of states (10 atoms, 10×10×10 k-mesh, 18×18×18 k-mesh for the density of states): 94 s on 16 vCPUs (AMD EPYC)."]}}